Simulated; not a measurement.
{"formula": "ZrPd3", "space_group": "P6_3/mmc", "property": "dilute substitutional solute", "of": {"solute": "Si"}, "method": {"name": "r²SCAN supercell, relaxed in a fixed cell and corrected for its strain", "program": "dft", "known_error": "In pure non-magnetic metals, plain r²SCAN missed 22 measured heats of solution by 0.13 eV on average and up to 0.5, 32 changes of volume by 0.6 Å³ and up to 3.8, with transition metals' the worst, and 18 bindings with a vacancy by 0.07 eV and up to 0.2, and all three heats at saturation were 0.3 to 0.7 eV too high; no compound was checked."}, "notes": ["One atom of Si took the place of one of Zr or Pd in a supercell of 48 atoms that repeats every 9.3 Å, and the atoms were relaxed in the fixed cell. Each of four unlike sites was calculated.", "An element's sites are numbered in the order in which the structure lists them."], "values": {"replaces": "Zr", "site": ["Zr", "2c", "1/3", "2/3", 0.25], "heat_of_solution_from_its_element_eV": -0.83, "chemical_potential_of_the_replaced_atom_for_that_heat_from_its_element_eV": -2.91, "heat_of_solution_at_saturation_eV": 1.13, "change_of_volume_Å3_per_solute_atom": -6.9}, "structure": {"cell": {"a": 5.643, "c": 9.282}, "sites": [["Zr", "2a", 0, 0, 0], ["Zr", "2c", "1/3", "2/3", 0.25], ["Pd", "6g", 0.5, 0, 0], ["Pd", "6h", 0.8304, 0.6608, 0.25]], "relaxed_in": "r²SCAN", "starting_structure": "a measured one from the Crystallography Open Database"}, "ground_state": {"method": "r²SCAN", "program": "dft", "energy_above_hull_meV_per_atom": 0, "magnetic_order": "none"}, "notes_on_the_results": {"notes": ["Its heat of solution on Zr2 is −0.83 eV, counted from Si (space group Fd-3m), so dissolving it gives off heat. That is for the growth of the host that favours the solute most, with a chemical potential, counted from the element at 0 K, of −2.91 eV for Zr, in equilibrium with solid ZrPd₅ (structure by analogy). The heat would be −0.48 eV on Zr1, 0.76 eV on Pd2 and 0.87 eV on Pd1, in the growth that favours each. So those differences needn't be site preferences. The Si prefers the site of Zr2 to that of Pd2 by 2.43 eV where the host is grown poorest in Zr, and the site of Pd2 to that of Zr2 by 0.92 eV where it is poorest in Pd. At saturation the heat on Zr2 is 1.13 eV, with chemical potentials, counted from the elements at 0 K, of −1.61 eV for Si and −2.57 eV for Zr, in equilibrium with solid Pd₃Si from the Materials Project. The higher the heat at saturation, the less dissolves.", "With the Si on Zr2, relaxing moves the nearest atoms: 12 Pd by 0.04 Å inwards. The Si stays on the site, and as nearest neighbours has 12 Pd at 2.79 Å. By the cell's stress and the host's bulk modulus, each atom of Si would shrink the crystal by 6.9 Å³, or 43% of a mean atom's volume. For the fixed cell's strain, 0.02 eV has been taken off its energy there. This state has no moments, and no run started with one on the solute.", "On Zr1 the Si would change the volume by −6.8 Å³, and has 12 Pd at 2.79 Å. On Pd2 it would change the volume by +1.8 Å³, and has 8 Pd at 2.50 to 3.10 Å and 4 Zr at 2.94 to 3.09 Å. On Pd1 it would change the volume by +1.4 Å³, and has 8 Pd at 2.76 Å and 4 Zr at 2.89 to 2.93 Å.", "No site between the atoms was calculated. Each cell was relaxed again after the Si had been pushed 0.3 Å off its place, so that no symmetry could hold it. That gained no more than 0.02 eV. A lower form may still have been missed. Zero-point motion and the entropy of vibrations are left out."]}, "run_times": {"this_property": ["Choice of a supercell: 3 s on 16 vCPUs (AMD EPYC).", "r²SCAN single point, 11 runs: from 13 s (16 atoms, 756 k-points) to 2.7 min (48 atoms, 252 k-points) on 16 vCPUs, summing to 10 min.", "r²SCAN relaxation in a fixed cell, 12 runs (48 atoms, 3×3×3 k-mesh): from 17 s (3 steps) to 1.8 min (6 steps) on 16 vCPUs, summing to 9.9 min.", "Together these used 5.4 vCPU-hours.", "Its runs, timed or not, include those on the perfect crystal, but not any shared ones behind its elements' energies and its competing phases."]}}